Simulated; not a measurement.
{"formula": "La2Si2O7", "space_group": "P1", "property": "point defect", "of": {"defect": "C on O's site", "site": ["O", "1a", 0.5556, 0.6257, 0.107]}, "method": {"name": "HSE06 supercell at one k-point, with the atoms held where r²SCAN left them after a search in PBEsol, and corrected for its size", "program": "VASP 6.6.1, with our DFT code for the band gap and the permittivities, and pydefect 0.10.1 for the correction"}, "notes": ["Charges from +4 to −2 were calculated, in a supercell of 66 atoms whose images lie 9.6 Å apart. There, at one mean-value k-point, away from Γ, VASP relaxed 27 defect structures with PBEsol, and then, with r²SCAN, the best at each charge that the defect held. A relaxation stops, often at its first step in the second functional, once it is predicted to gain under 4 meV more in the first or 8 meV in the second, and that gain is counted. One that runs out of steps may have up to 50 meV left. The size correction (after Kumagai and Oba) uses a static permittivity of 11.5 to 14.9 by axis. Of three sites it is on the one that is lowest at a charge of −2, by 1.18 and 1.96 eV in PBEsol. Its other charges were started only there, and on another site its levels may differ. Of the 14 sites that O has, only three were calculated.", "The remaining notes are on the crystal's structure and ground state.", "The gap in r²SCAN is typically 20 to 30% too narrow, by our tests."], "caution": "Some of these results are doubtful; see the notes after them.", "values": {"host_band_gap_eV": 6.16, "stable_charges": null, "transition_levels": [{"charges": "+4/+2", "above_valence_band_eV": 1.25, "below_conduction_band_eV": 4.91}, {"charges": "+2/+1", "above_valence_band_eV": 2.78, "below_conduction_band_eV": 3.38}, {"charges": "+1/-1", "above_valence_band_eV": null, "below_conduction_band_eV": null}, {"charges": "-1/-2", "above_valence_band_eV": 3.82, "below_conduction_band_eV": 2.34}]}, "structure": {"cell": {"a": 6.768, "b": 6.952, "c": 6.988, "alpha": 63.68, "beta": 88.03, "gamma": 88.82}, "sites": [["La", "1a", 0, 0, 0], ["La", "1a", 0.0624, 0.5271, 0.481], ["La", "1a", 0.3081, 0.003, 0.4921], ["La", "1a", 0.5745, 0.4412, 0.8538], ["Si", "1a", 0.1111, 0.4818, 0.9661], ["Si", "1a", 0.4614, 0.8725, 0.0539], ["Si", "1a", 0.5766, 0.4371, 0.3561], ["Si", "1a", 0.8082, 0.0183, 0.497], ["O", "1a", 0.0267, 0.6077, 0.0987], ["O", "1a", 0.2397, 0.6227, 0.7421], ["O", "1a", 0.2565, 0.2794, 0.0967], ["O", "1a", 0.3138, 0.9631, 0.857], ["O", "1a", 0.3205, 0.8202, 0.2652], ["O", "1a", 0.3667, 0.3552, 0.4779], ["O", "1a", 0.5556, 0.6257, 0.107], ["O", "1a", 0.6385, 0.0407, 0.01], ["O", "1a", 0.6437, 0.8488, 0.6441], ["O", "1a", 0.6755, 0.2317, 0.3233], ["O", "1a", 0.7085, 0.5079, 0.4982], ["O", "1a", 0.9316, 0.3906, 0.874], ["O", "1a", 0.9541, 0.9165, 0.3747], ["O", "1a", 0.9636, 0.1155, 0.6073]], "relaxed_in": "r²SCAN", "starting_structure": "a guess, made by putting other elements into another crystal's structure, and relaxing or resizing it with learned potentials"}, "ground_state": {"method": "r²SCAN", "program": "our DFT code", "energy_above_hull_meV_per_atom": 18, "magnetic_order": "none"}, "notes_on_the_results": {"notes": ["VASP then ran HSE06 on seven of the defect's structures and on the perfect cell, with the atoms held. Those are the states that were stable in r²SCAN or might become so, and the hybrid hasn't tested any other charge. The valence-band top is the perfect cell's highest level, moved by r²SCAN's step from its k-point to the true top, and the gap of 6.2 eV is HSE06's by our DFT code.", "The study in r²SCAN has these doubts. The closed shell at a charge of 0 came out unstable beside a stable open one, from whose structure it wasn't started. So a lower form or spin of it may have been missed, and its energy and levels aren't settled. That charge may be the lowest in mid-gap, so the energy there isn't settled. The hybrid ran only on its structures, so a level beside a charge of 0 isn't settled here either.", "As the Fermi level rises through the gap, the defect's charge seems to go from +4 to +2, then +1, then −1, then −2. (+4/+2) lies 1.25 eV above the valence-band top and 4.91 eV below the conduction-band bottom. It takes more than one electron at once (negative U), and there the charge +3 lies 0.61 eV higher. (+2/+1) lies 2.78 eV above the valence-band top and 3.38 eV below the conduction-band bottom. (+1/−1) isn't settled, and came out 3.33 eV above the valence-band top and 2.83 eV below the conduction-band bottom. It takes more than one electron at once (negative U), and there the charge 0 lies 0.60 eV higher. (−1/−2) lies 3.82 eV above the valence-band top and 2.34 eV below the conduction-band bottom.", "Counting from the valence-band top, the study from r²SCAN's energies, in the same gap, has (+4/+2) at 1.24 eV; (+2/+1) at 2.66 eV; (+1/−1) at 3.22 eV; (−1/−2) at 3.85 eV. Not all of that study's levels are settled.", "At a charge of −2, it has 2 Si at 1.76 Å and 1 La at 2.44 Å, where O had 2 Si at 1.66 to 1.70 Å and 1 La at 2.60 Å, and lies 0.4 Å off the site. At a charge of −1, with one unpaired electron and 74% of the atoms' spin on one C, it has 2 Si at 1.78 Å and 1 La at 2.51 Å, where O had 2 Si at 1.66 to 1.70 Å and 1 La at 2.60 Å. At a charge of +1, with one unpaired electron and 82% of the atoms' spin on one C and one O, it has 1 O at 1.38 Å and 2 Si at 1.84 Å, where O had 2 Si at 1.66 to 1.70 Å, and lies 0.8 Å off the site, and one Si atom has moved 1.1 Å off its site. At a charge of +2, it has 1 O at 1.27 Å, where O had 2 Si at 1.66 to 1.70 Å (of which 2 Si are now 1.91 Å away), and lies 0.9 Å off the site, and one Si atom has moved 1.1 Å off its site. At a charge of +4, it has 1 O at 1.14 Å, where O had 2 Si at 1.66 to 1.70 Å (of which 2 Si are now 2.11 to 2.93 Å away), and lies 1.1 Å off the site, and one Si atom has moved 1.9 Å away from the defect's site.", "At a charge of +4, HSE06 leaves a force of 0.9 eV/Å, net of any in the perfect cell, on an atom, so that state might gain up to some tenths of an eV by relaxing.", "Much of the conduction-band bottom lies on La, whose 4f levels r²SCAN misplaces, so the defect's levels are less sure than usual.", "No charge more positive than +4 was calculated, though it may reach one, so a level may be missing. Only the nearest neighbours are listed, so longer bonds may be left out.", "HSE06 often makes so wide a gap too narrow, by a few tenths of an eV or, in the widest, by over 2 eV, so levels may lie further from one edge or both than is given, and one just inside the true gap may be missed.", "The remaining notes are on the crystal's structure and ground state.", "The crystal lies 18 meV per atom above another structure of this formula, in space group P4_1."], "on_the_method": {"known_error": "Only two deep acceptors' levels were checked, which were 0.06 and 0.13 eV deeper than measured."}}, "run_times": {"this_property": ["Our DFT code, r²SCAN single point (22 atoms, 36 k-points): 34 s on 4 vCPUs (Intel Xeon).", "Our DFT code, HSE06 single point with band energies (22 atoms, 3×3×3 k-mesh, bands at 2 k-points): 97 s on 16 vCPUs (AMD EPYC).", "Our DFT code, r²SCAN single point with band energies (22 atoms, 72 k-points, bands at 4 k-points): 18 s on 16 vCPUs (Intel Xeon).", "Our DFT code, r²SCAN DFPT Γ-point phonons, permittivity and Born charges with their ground state (22 atoms, 36 k-points, further k-points of its own for the field's response): 75 s on 16 vCPUs (AMD EPYC).", "pydefect, finite-size charge corrections, 35 runs: 2 to 4 s each on 4 vCPUs, summing to 85 s.", "Its runs, timed or not, include those on the perfect crystal, and the semilocal search for the defect's structures."]}}